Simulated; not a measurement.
{"formula": "BaGeMoO5", "space_group": "C2/c", "property": "magnetic ground state among collinear orders", "method": {"name": "r²SCAN+U (U = 2.7 eV on Mo)", "program": "our DFT code", "known_error": "On oxides and halides with a U in our tests, it told rightly whether a magnet has a net moment or is an antiferromagnet in 158 of 184, missed measured ordered moments by 0.3 μB on average, and gave an order to 10 of 11 that really have none. Its competing phases and elements may have used any of our builds. Put on one zero, their energies agreed within 0.13 meV per atom in nine of ten, but about one magnetic run in fifty ended in another state."}, "notes": ["The moments are spins alone, and a site's is that within a sphere whose radius is about 0.4 of its atom's shortest bond. That holds only a third to three quarters of a 4d or 5d ion's spin.", "A label such as O1 counts that element's sites, in the structure's order.", "In r²SCAN+U, our DFT code puts Mo₂O₃, of which our lists have no measured sample, 0.2 eV per Mo below a mixture of Mo and MoO₂, with the metal at its fitted energy. VASP, whose U acts on other orbitals, puts it 0.1 eV above. So the energy of a reaction in which trivalent Mo changes its valence is unsure by a few tenths of an eV per Mo, which can bear on the energy above the hull.", "The gap in r²SCAN+U may be too narrow, but a U on Mo or W can also open a gap in a crystal that is really a metal."], "caution": "Some of these results are doubtful; see the notes after them.", "structure": {"cell": {"a": 7.055, "b": 9.512, "c": 7.465, "beta": 114.05}, "sites": [["Ba", "4e", 0, 0.3343, 0.25], ["Ge", "4e", 0, 0.6913, 0.25], ["Mo", "4a", 0, 0, 0], ["O", "4e", 0, 0.0495, 0.25], ["O", "8f", 0.0929, 0.2066, 0.6061], ["O", "8f", 0.1937, 0.4231, 0.9084]], "relaxed_in": "r²SCAN+U (U = 2.7 eV on Mo)", "starting_structure": "a calculated one from the Alexandria database"}, "values": {"magnetic_order": "antiferromagnetic", "kind_of_order_is_decided_in_this_method": true, "net_moment_μB_per_formula_unit": 0.0, "site_moments_μB": {"Mo": [1.09, -1.09], "O1": [0.11, -0.11]}, "list_of_orders": [{"order": "the ground state's order (spins opposed in none of the Mo–Mo pairs at 3.73 Å and all at 5.92 Å)", "energy_meV_per_magnetic_atom": -3.7}, {"order": "spins opposed in none of the Mo–Mo pairs at 3.73 Å and half at 5.92 Å", "energy_meV_per_magnetic_atom": -1.3}, {"order": "parallel spins", "energy_meV_per_magnetic_atom": 0}, {"order": "spins opposed in half of the Mo–Mo pairs at 3.73 Å and all at 5.92 Å", "energy_meV_per_magnetic_atom": 61}, {"order": "spins opposed in all of the Mo–Mo pairs at 3.73 Å and all at 5.92 Å", "energy_meV_per_magnetic_atom": 139}]}, "ground_state": {"method": "r²SCAN+U", "program": "our DFT code", "energy_above_hull_meV_per_atom": 14}, "notes_on_the_results": {"notes": ["By their coarse meshes of k-points, the list's energies can be several meV off.", "Spins are parallel out to 3.73 Å, and opposed in all of the Mo–Mo pairs at 5.92 Å and in all at 6.19 Å. The spins form alternating (010) layers, 4.8 Å apart. The pairs that O bridges at over 140° are Mo–O–Mo at 3.73 Å (152°), all parallel.", "This is the lowest state found from ten collinear starts. The list's distances and energies, per Mo, are from rougher runs with fewer k-points, on the structure relaxed from parallel spins. With the two compared states relaxed and with the full k-points, this state lies 3.8 meV per Mo below parallel spins. The list leaves out further states, from +62 up.", "The electrons with a U may settle in several states, and this is the lowest that a search found in this cell."]}}